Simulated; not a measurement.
{"material": "amorphous Al₀.₆Ta₀.₄O₁.₉ on Si", "family": "amorphous insulators on silicon, germanium and other cubic channels", "design": {"channel": "Si", "host": "Al", "guest": "Ta", "share": 0.4, "nitrogen": 0}, "what": "one periodic stack of amorphous Al₀.₆Ta₀.₄O₁.₉ and Si(001), with two interfaces", "formula": "Al24Ta16O92Si88", "method": "A stack is periodic, with two abrupt interfaces on Si(001), and has no native oxide, interlayer, hydrogen or fixed charge. The insulator has just enough extra anions to take the electrons of the faces' cut bonds. The insulator was melted and quenched between the faces by the learned potential PET-MAD, with every mass set to 25 u, under restraints that keep the channel whole, its back bonds free of anions, the anions apart and the film unpolarised. Then r²SCAN relaxed it for up to about eight steps at one k-point, with the channel's inner planes held, and lined up the two sides by the potentials at their atoms. The insulator's edges are medians over 6 cells of the glass alone, which PET-MAD quenched and r²SCAN relaxed. They are from PBE0 with 1/ε∞ of exact exchange, in one snapshot of PET-MAD's zero-point and 300 K vibrations. The channel's edges are HSE06's at r²SCAN's lattice, with the valence edge raised as spin–orbit coupling raises r²SCAN's. The code is our DFT code, but for the channel's lattice and spin–orbit shift and the glass's ε∞, which are VASP's.", "check_against_measurements": {"summary": "This method failed its check, against internal photoemission from one group on 12 channels and photoemission from seven groups on silicon. Between channels, a change in the insulator's conduction edge over the channel's valence edge was 0.68 eV off (root mean square), where 0.5 was allowed and predicting no change gives 0.70. A change of insulator was 0.69 eV off for electrons, against 0.64, and 0.87 for holes, against 0.92. Without silica, both were about twice as far off as predicting no change. Against internal photoemission, the conduction edges of insulators other than silica lay 0.5 eV too low on silicon, on average, and 0.5 eV too high on germanium. Barriers for holes were 0.7 eV too high on average, and Al₂O₃'s and HfO₂'s on silicon 0.9 to 2.3 eV too high. Nine of the alloy channels weren't compared, SiGe among them. The channel's gap, which the barrier for electrons subtracts, is unchecked, as are the density, the permittivity and the bonds.", "properties": {}}, "caveats": ["The potential feels no long-range field, and it sets where the ions near the interface end up, and so the interface's dipole. Melting eight pairs again in r²SCAN moved their mean barriers by up to 0.7 eV, and the standard errors leave that out.", "A stack has a gap if r²SCAN gives it over 0.3 eV at its one k-point. The others are averaged in, and the mean is unsound if they are the majority.", "By our own rule, a cell is partly crystallised if its cations' strongest Bragg peak is over half a perfect crystal's. Glassy ones have 0.15 to 0.4 of it, and some lie between.", "The hybrid's gaps of these glasses can miss those of real films by about 2 eV either way. Silica's is 9.9 eV against a measured 8.9 (Afanas'ev and Stesmans, 2000)."], "why_null": "On silicon, melts by this potential put the conduction edges of Al₂O₃, AlN and ZrO₂ 0.9 to 1.7 eV below those from internal photoemission, so such melts' barriers are left null where the cations are mostly Al or mostly Zr.", "against_photoemission": "This very pair wasn't compared. In the check's Al₂O₃ on Si, the insulator's conduction edge over the channel's valence edge is 1.37 eV below the median of 4 series of measurements (whose values span 0.6 eV), and the barrier for holes is 1.87 eV above the median of 6 series of measurements (whose values span 1.0 eV). This design may miss by another amount.", "this_stack": {"electron_barrier_ev": null, "hole_barrier_ev": null, "r2scan_gap_at_one_k_point_ev": 1.274}, "mean_of_all_stacks": {"electron_barrier_ev": null, "hole_barrier_ev": null, "percent_with_a_gap": 70.0}, "partly_crystallised": false, "strongest_bragg_peak_of_the_cations": 0.216, "mean_atom_of_the_channel_faces": {"bonds_to_insulator_anions": 2.0, "bonds_to_insulator_cations": 0.062, "bonds_along_the_face": 0.0, "share_with_under_four_bonds": 0.0}, "largest_force_left_ev_angstrom": 0.103, "quench_ps": 13.8, "structure_from_learned_potential": {"lattice_angstrom": [[10.88, 0.0, 0.0], [0.0, 10.88, 0.0], [0.0, 0.0, 30.973]], "sites_fractional": [["Si", 0.0292, 0.0208, 0.4413], ["Si", 0.2255, 0.2329, 0.434], ["Si", 0.9791, 0.4842, 0.4343], ["Si", 0.2705, 0.7694, 0.443], ["Si", 0.4859, 0.978, 0.445], ["Si", 0.7781, 0.2745, 0.4375], ["Si", 0.5244, 0.522, 0.4464], ["Si", 0.7305, 0.7269, 0.4358], ["Si", 0.1199, 0.3738, 0.3915], ["Si", 0.3783, 0.1205, 0.398], ["Si", 0.1303, 0.8753, 0.3972], ["Si", 0.3777, 0.6231, 0.4002], ["Si", 0.6248, 0.3786, 0.3979], ["Si", 0.8794, 0.1222, 0.3971], ["Si", 0.6204, 0.8734, 0.3965], ["Si", 0.8702, 0.6225, 0.3915], ["Si", 0.9965, 0.2463, 0.3498], ["Si", 0.2531, 0.9993, 0.3519], ["Si", 0.0019, 0.7518, 0.3523], ["Si", 0.2525, 0.5024, 0.3527], ["Si", 0.501, 0.2501, 0.3538], ["Si", 0.7493, 0.9995, 0.3533], ["Si", 0.496, 0.7485, 0.3524], ["Si", 0.7452, 0.4971, 0.3499], ["Si", 0.125, 0.125, 0.3073], ["Si", 0.375, 0.375, 0.3073], ["Si", 0.125, 0.625, 0.3073], ["Si", 0.375, 0.875, 0.3073], ["Si", 0.625, 0.125, 0.3073], ["Si", 0.875, 0.375, 0.3073], ["Si", 0.625, 0.625, 0.3073], ["Si", 0.875, 0.875, 0.3073], ["Si", 0.0, 0.0, 0.2634], ["Si", 0.25, 0.25, 0.2634], ["Si", 0.0, 0.5, 0.2634], ["Si", 0.25, 0.75, 0.2634], ["Si", 0.5, 0.0, 0.2634], ["Si", 0.75, 0.25, 0.2634], ["Si", 0.5, 0.5, 0.2634], ["Si", 0.75, 0.75, 0.2634], ["Si", 0.125, 0.375, 0.2195], ["Si", 0.375, 0.125, 0.2195], ["Si", 0.125, 0.875, 0.2195], ["Si", 0.375, 0.625, 0.2195], ["Si", 0.625, 0.375, 0.2195], ["Si", 0.875, 0.125, 0.2195], ["Si", 0.625, 0.875, 0.2195], ["Si", 0.875, 0.625, 0.2195], ["Si", 0.0, 0.25, 0.1756], ["Si", 0.25, 0.0, 0.1756], ["Si", 0.0, 0.75, 0.1756], ["Si", 0.25, 0.5, 0.1756], ["Si", 0.5, 0.25, 0.1756], ["Si", 0.75, 0.0, 0.1756], ["Si", 0.5, 0.75, 0.1756], ["Si", 0.75, 0.5, 0.1756], ["Si", 0.125, 0.125, 0.1317], ["Si", 0.375, 0.375, 0.1317], ["Si", 0.125, 0.625, 0.1317], ["Si", 0.375, 0.875, 0.1317], ["Si", 0.625, 0.125, 0.1317], ["Si", 0.875, 0.375, 0.1317], ["Si", 0.625, 0.625, 0.1317], ["Si", 0.875, 0.875, 0.1317], ["Si", 0.9979, 0.0042, 0.0872], ["Si", 0.2487, 0.2485, 0.0865], ["Si", 0.9969, 0.5063, 0.0879], ["Si", 0.2465, 0.7497, 0.0883], ["Si", 0.4995, 0.0024, 0.0865], ["Si", 0.7501, 0.2481, 0.0876], ["Si", 0.4984, 0.5056, 0.0878], ["Si", 0.7468, 0.7506, 0.086], ["Si", 0.1189, 0.3792, 0.0453], ["Si", 0.3739, 0.1232, 0.0405], ["Si", 0.1191, 0.872, 0.0453], ["Si", 0.3712, 0.6306, 0.0433], ["Si", 0.6293, 0.3813, 0.0462], ["Si", 0.8721, 0.1255, 0.0411], ["Si", 0.6209, 0.877, 0.0414], ["Si", 0.8773, 0.6302, 0.0415], ["Si", 0.9711, 0.2847, 0.0009], ["Si", 0.2515, 0.9795, 0.0001], ["Si", 0.9856, 0.7712, 0.9957], ["Si", 0.2702, 0.475, 0.0034], ["Si", 0.4889, 0.2765, 0.0027], ["Si", 0.7705, 0.9747, 0.9971], ["Si", 0.4645, 0.7824, 0.9987], ["Si", 0.7651, 0.4891, 0.9998], ["Al", 0.8787, 0.8352, 0.8538], ["O", 0.2345, 0.7422, 0.4933], ["Ta", 0.3061, 0.518, 0.8973], ["O", 0.3591, 0.8837, 0.9844], ["Al", 0.5501, 0.7711, 0.595], ["O", 0.0392, 0.2411, 0.956], ["O", 0.4714, 0.2927, 0.8647], ["O", 0.8054, 0.8041, 0.4718], ["O", 0.6038, 0.3207, 0.7917], ["O", 0.2147, 0.2228, 0.7293], ["O", 0.8135, 0.5605, 0.6312], ["Al", 0.4701, 0.521, 0.6138], ["O", 0.4197, 0.1372, 0.6025], ["Al", 0.3509, 0.7435, 0.654], ["O", 0.9, 0.3641, 0.7224], ["O", 0.0342, 0.5597, 0.4738], ["O", 0.1923, 0.4992, 0.7135], ["O", 0.8734, 0.7124, 0.894], ["Ta", 0.6024, 0.593, 0.7006], ["O", 0.0492, 0.8113, 0.8551], ["O", 0.0533, 0.7237, 0.9528], ["Ta", 0.7531, 0.3402, 0.7626], ["O", 0.0353, 0.7384, 0.54], ["O", 0.7078, 0.2471, 0.7106], ["Ta", 0.5988, 0.3324, 0.9006], ["O", 0.7392, 0.6979, 0.6952], ["Al", 0.2173, 0.376, 0.749], ["O", 0.3719, 0.367, 0.9968], ["O", 0.4546, 0.9634, 0.8593], ["O", 0.6867, 0.4932, 0.7396], ["O", 0.2018, 0.406, 0.8689], ["O", 0.8048, 0.7107, 0.8172], ["O", 0.7135, 0.4088, 0.5475], ["O", 0.5975, 0.6062, 0.5873], ["O", 0.9086, 0.8268, 0.6506], ["O", 0.1228, 0.822, 0.7568], ["O", 0.6041, 0.9292, 0.588], ["O", 0.5135, 0.7351, 0.6515], ["O", 0.4685, 0.4745, 0.492], ["Al", 0.0757, 0.5839, 0.5268], ["O", 0.9862, 0.651, 0.7225], ["O", 0.0844, 0.9611, 0.6773], ["O", 0.0136, 0.2395, 0.8689], ["O", 0.4577, 0.7558, 0.8082], ["Ta", 0.5718, 0.8504, 0.8411], ["O", 0.4141, 0.5304, 0.8436], ["O", 0.9319, 0.9392, 0.8071], ["O", 0.3768, 0.1608, 0.8017], ["O", 0.328, 0.5912, 0.6339], ["Ta", 0.0404, 0.3855, 0.8423], ["O", 0.3034, 0.886, 0.6371], ["O", 0.3621, 0.4085, 0.7747], ["O", 0.7239, 0.2203, 0.4814], ["Al", 0.1888, 0.8795, 0.7079], ["O", 0.5542, 0.4784, 0.6601], ["O", 0.4782, 0.4947, 0.9197], ["O", 0.2755, 0.011, 0.7182], ["O", 0.881, 0.3789, 0.4502], ["Al", 0.0573, 0.6933, 0.8972], ["O", 0.8657, 0.4335, 0.8162], ["O", 0.1695, 0.3843, 0.6262], ["O", 0.2215, 0.6603, 0.888], ["O", 0.9937, 0.1515, 0.6921], ["Ta", 0.906, 0.8353, 0.5219], ["Al", 0.0932, 0.8883, 0.8068], ["Al", 0.2841, 0.2729, 0.6053], ["Al", 0.1554, 0.1145, 0.6866], ["O", 0.2467, 0.2551, 0.5509], ["O", 0.7931, 0.6989, 0.5448], ["O", 0.2109, 0.0037, 0.8072], ["Al", 0.9226, 0.9787, 0.6736], ["O", 0.288, 0.3187, 0.4702], ["O", 0.6747, 0.1402, 0.5657], ["Ta", 0.8609, 0.2518, 0.6787], ["O", 0.5522, 0.2658, 0.9544], ["O", 0.2295, 0.1154, 0.8844], ["O", 0.8654, 0.3825, 0.9843], ["O", 0.5318, 0.0127, 0.4939], ["O", 0.1633, 0.0245, 0.9598], ["O", 0.8049, 0.1716, 0.7859], ["O", 0.3808, 0.873, 0.4619], ["O", 0.3391, 0.9788, 0.5513], ["Al", 0.1413, 0.6563, 0.7378], ["Al", 0.7747, 0.0594, 0.9016], ["O", 0.1296, 0.1291, 0.453], ["O", 0.9914, 0.9546, 0.4864], ["Ta", 0.7929, 0.0042, 0.7781], ["Al", 0.7464, 0.0187, 0.5952], ["Al", 0.3031, 0.019, 0.6085], ["O", 0.9045, 0.3345, 0.6286], ["O", 0.4305, 0.7545, 0.5591], ["Al", 0.4516, 0.3068, 0.8078], ["O", 0.2399, 0.7293, 0.6965], ["O", 0.8779, 0.8735, 0.9852], ["Al", 0.3277, 0.0587, 0.8459], ["O", 0.4984, 0.2388, 0.5274], ["O", 0.6134, 0.7165, 0.8774], ["Ta", 0.3345, 0.3853, 0.5249], ["O", 0.6893, 0.478, 0.8778], ["O", 0.7004, 0.546, 0.9577], ["O", 0.7184, 0.0286, 0.9524], ["O", 0.9959, 0.543, 0.8718], ["Ta", 0.7698, 0.5531, 0.5729], ["O", 0.8188, 0.0745, 0.6425], ["O", 0.713, 0.208, 0.8885], ["O", 0.2189, 0.508, 0.5341], ["Ta", 0.385, 0.6016, 0.791], ["Al", 0.342, 0.8318, 0.5232], ["Ta", 0.9005, 0.6708, 0.6714], ["O", 0.1045, 0.3623, 0.7885], ["Al", 0.0157, 0.4392, 0.6109], ["Ta", 0.5041, 0.0777, 0.552], ["O", 0.0472, 0.5754, 0.6429], ["Al", 0.2713, 0.1016, 0.7639], ["O", 0.7431, 0.9375, 0.8623], ["O", 0.465, 0.6238, 0.7354], ["O", 0.6319, 0.6267, 0.4561], ["Ta", 0.0813, 0.1192, 0.9158], ["O", 0.4019, 0.3943, 0.5883], ["O", 0.9626, 0.5042, 0.5619], ["Al", 0.6623, 0.2691, 0.5292], ["O", 0.8552, 0.9434, 0.5639], ["O", 0.515, 0.7278, 0.9548], ["O", 0.6393, 0.9263, 0.7879], ["O", 0.2347, 0.5047, 0.9536], ["Al", 0.5886, 0.6179, 0.9247], ["O", 0.2157, 0.1409, 0.6344], ["O", 0.2191, 0.6225, 0.7869], ["O", 0.9392, 0.0297, 0.9022], ["Al", 0.197, 0.5208, 0.6572], ["O", 0.8367, 0.9711, 0.7231], ["Ta", 0.8193, 0.5802, 0.8552]]}, "structure_after_r2scan": {"lattice_angstrom": [[10.88, 0.0, 0.0], [0.0, 10.88, 0.0], [0.0, 0.0, 30.973]], "sites_fractional": [["Si", 0.0321, 0.0232, 0.4398], ["Si", 0.2262, 0.2324, 0.4326], ["Si", 0.9811, 0.485, 0.4335], ["Si", 0.2706, 0.766, 0.4428], ["Si", 0.4843, 0.9751, 0.4435], ["Si", 0.7831, 0.2766, 0.437], ["Si", 0.5284, 0.5229, 0.445], ["Si", 0.7316, 0.7272, 0.4352], ["Si", 0.1207, 0.3742, 0.3911], ["Si", 0.3794, 0.1203, 0.3977], ["Si", 0.1309, 0.8741, 0.3974], ["Si", 0.3786, 0.6216, 0.4001], ["Si", 0.6277, 0.3781, 0.3979], ["Si", 0.8809, 0.1231, 0.3968], ["Si", 0.6216, 0.8735, 0.3962], ["Si", 0.8712, 0.6229, 0.3915], ["Si", 0.9973, 0.2468, 0.3494], ["Si", 0.2534, 0.9985, 0.3517], ["Si", 0.002, 0.7518, 0.3519], ["Si", 0.2527, 0.5021, 0.3521], ["Si", 0.5023, 0.2506, 0.3534], ["Si", 0.7501, 0.0005, 0.3528], ["Si", 0.4962, 0.7485, 0.3521], ["Si", 0.746, 0.4977, 0.3497], ["Si", 0.125, 0.125, 0.3073], ["Si", 0.375, 0.375, 0.3073], ["Si", 0.125, 0.625, 0.3073], ["Si", 0.375, 0.875, 0.3073], ["Si", 0.625, 0.125, 0.3073], ["Si", 0.875, 0.375, 0.3073], ["Si", 0.625, 0.625, 0.3073], ["Si", 0.875, 0.875, 0.3073], ["Si", 0.0, 0.0, 0.2634], ["Si", 0.25, 0.25, 0.2634], ["Si", 0.0, 0.5, 0.2634], ["Si", 0.25, 0.75, 0.2634], ["Si", 0.5, 0.0, 0.2634], ["Si", 0.75, 0.25, 0.2634], ["Si", 0.5, 0.5, 0.2634], ["Si", 0.75, 0.75, 0.2634], ["Si", 0.125, 0.375, 0.2195], ["Si", 0.375, 0.125, 0.2195], ["Si", 0.125, 0.875, 0.2195], ["Si", 0.375, 0.625, 0.2195], ["Si", 0.625, 0.375, 0.2195], ["Si", 0.875, 0.125, 0.2195], ["Si", 0.625, 0.875, 0.2195], ["Si", 0.875, 0.625, 0.2195], ["Si", 0.0, 0.25, 0.1756], ["Si", 0.25, 0.0, 0.1756], ["Si", 0.0, 0.75, 0.1756], ["Si", 0.25, 0.5, 0.1756], ["Si", 0.5, 0.25, 0.1756], ["Si", 0.75, 0.0, 0.1756], ["Si", 0.5, 0.75, 0.1756], ["Si", 0.75, 0.5, 0.1756], ["Si", 0.125, 0.125, 0.1317], ["Si", 0.375, 0.375, 0.1317], ["Si", 0.125, 0.625, 0.1317], ["Si", 0.375, 0.875, 0.1317], ["Si", 0.625, 0.125, 0.1317], ["Si", 0.875, 0.375, 0.1317], ["Si", 0.625, 0.625, 0.1317], ["Si", 0.875, 0.875, 0.1317], ["Si", 0.0022, 0.0003, 0.0874], ["Si", 0.2501, 0.2473, 0.0866], ["Si", 0.9948, 0.5067, 0.0873], ["Si", 0.2485, 0.7478, 0.0883], ["Si", 0.4996, 0.0031, 0.0873], ["Si", 0.7529, 0.2454, 0.0881], ["Si", 0.5, 0.5034, 0.0881], ["Si", 0.7483, 0.7492, 0.0859], ["Si", 0.1226, 0.3811, 0.0461], ["Si", 0.3732, 0.1193, 0.0401], ["Si", 0.1226, 0.8686, 0.0442], ["Si", 0.3756, 0.6299, 0.0436], ["Si", 0.6279, 0.3744, 0.047], ["Si", 0.8781, 0.1234, 0.0421], ["Si", 0.6247, 0.8813, 0.0434], ["Si", 0.8715, 0.6263, 0.0386], ["Si", 0.9802, 0.2801, 0.003], ["Si", 0.2613, 0.9697, 0.9991], ["Si", 0.9845, 0.7704, 0.9959], ["Si", 0.2723, 0.4776, 0.0037], ["Si", 0.4853, 0.2742, 0.0035], ["Si", 0.7738, 0.9773, 0.9986], ["Si", 0.4788, 0.7783, 0.0012], ["Si", 0.7629, 0.4719, 0.9991], ["Al", 0.882, 0.8469, 0.8526], ["O", 0.2386, 0.7356, 0.4941], ["Ta", 0.3073, 0.53, 0.8978], ["O", 0.3697, 0.8733, 0.9829], ["Al", 0.5614, 0.7703, 0.5926], ["O", 0.0533, 0.2409, 0.958], ["O", 0.4995, 0.3151, 0.8639], ["O", 0.8062, 0.8024, 0.4722], ["O", 0.6119, 0.3053, 0.7856], ["O", 0.2353, 0.2326, 0.7293], ["O", 0.8211, 0.554, 0.63], ["Al", 0.4795, 0.5225, 0.6105], ["O", 0.431, 0.1356, 0.6018], ["Al", 0.359, 0.7459, 0.6512], ["O", 0.8858, 0.3911, 0.7109], ["O", 0.0405, 0.5636, 0.4719], ["O", 0.2077, 0.5042, 0.7131], ["O", 0.8786, 0.7188, 0.891], ["Ta", 0.6031, 0.5966, 0.6977], ["O", 0.0521, 0.8151, 0.8514], ["O", 0.0503, 0.7268, 0.952], ["Ta", 0.7555, 0.3397, 0.7554], ["O", 0.0415, 0.7437, 0.539], ["O", 0.7219, 0.2351, 0.7073], ["Ta", 0.613, 0.3498, 0.907], ["O", 0.7488, 0.6919, 0.6952], ["Al", 0.2337, 0.3842, 0.7498], ["O", 0.3717, 0.3681, 0.9963], ["O", 0.4597, 0.9689, 0.8565], ["O", 0.6756, 0.4944, 0.7393], ["O", 0.2079, 0.4166, 0.8679], ["O", 0.7953, 0.7295, 0.8168], ["O", 0.7201, 0.4091, 0.547], ["O", 0.6072, 0.6079, 0.5859], ["O", 0.9239, 0.8139, 0.6506], ["O", 0.1271, 0.832, 0.7516], ["O", 0.614, 0.9296, 0.5863], ["O", 0.522, 0.7399, 0.6497], ["O", 0.4739, 0.4733, 0.4911], ["Al", 0.0897, 0.5939, 0.5234], ["O", 0.9967, 0.6448, 0.7233], ["O", 0.0848, 0.9797, 0.6757], ["O", 0.0249, 0.2468, 0.8693], ["O", 0.486, 0.763, 0.8026], ["Ta", 0.5843, 0.8627, 0.84], ["O", 0.416, 0.5574, 0.845], ["O", 0.9382, 0.9491, 0.8051], ["O", 0.3822, 0.1683, 0.8028], ["O", 0.3378, 0.5932, 0.6318], ["Ta", 0.0479, 0.3913, 0.8412], ["O", 0.3042, 0.8934, 0.6402], ["O", 0.3768, 0.419, 0.7773], ["O", 0.7295, 0.2192, 0.4808], ["Al", 0.1965, 0.8877, 0.7005], ["O", 0.5586, 0.4789, 0.6581], ["O", 0.4772, 0.5056, 0.9199], ["O", 0.2774, 0.0187, 0.717], ["O", 0.8837, 0.3818, 0.4518], ["Al", 0.0569, 0.7004, 0.8962], ["O", 0.8745, 0.4448, 0.8134], ["O", 0.1837, 0.3868, 0.6249], ["O", 0.2219, 0.6719, 0.8895], ["O", 0.0157, 0.1881, 0.6927], ["Ta", 0.9108, 0.8378, 0.5205], ["Al", 0.0987, 0.8925, 0.8031], ["Al", 0.2974, 0.275, 0.604], ["Al", 0.1674, 0.1276, 0.6863], ["O", 0.2568, 0.2533, 0.5503], ["O", 0.7999, 0.7027, 0.5462], ["O", 0.2183, 0.0074, 0.8055], ["Al", 0.9259, 0.9666, 0.6697], ["O", 0.2879, 0.319, 0.4694], ["O", 0.6809, 0.1428, 0.5649], ["Ta", 0.8757, 0.2562, 0.6723], ["O", 0.5464, 0.2649, 0.9544], ["O", 0.2386, 0.1223, 0.8842], ["O", 0.8712, 0.3724, 0.9857], ["O", 0.5328, 0.009, 0.4928], ["O", 0.1752, 0.0195, 0.9584], ["O", 0.8355, 0.1906, 0.7823], ["O", 0.3799, 0.8705, 0.4624], ["O", 0.3437, 0.9779, 0.5517], ["Al", 0.1529, 0.6654, 0.736], ["Al", 0.7834, 0.0705, 0.9042], ["O", 0.131, 0.1312, 0.4535], ["O", 0.9932, 0.9575, 0.4851], ["Ta", 0.8082, 0.0231, 0.7743], ["Al", 0.7544, 0.022, 0.5928], ["Al", 0.3119, 0.0224, 0.6082], ["O", 0.9208, 0.329, 0.6206], ["O", 0.4321, 0.7563, 0.5607], ["Al", 0.4662, 0.3094, 0.8083], ["O", 0.2417, 0.7324, 0.6921], ["O", 0.878, 0.874, 0.9856], ["Al", 0.3317, 0.0626, 0.8451], ["O", 0.5051, 0.2367, 0.526], ["O", 0.6003, 0.7413, 0.8812], ["Ta", 0.3393, 0.3848, 0.5226], ["O", 0.6897, 0.5118, 0.8749], ["O", 0.6921, 0.4961, 0.9522], ["O", 0.7234, 0.0348, 0.9541], ["O", 0.0013, 0.5489, 0.87], ["Ta", 0.7845, 0.5517, 0.5711], ["O", 0.8337, 0.0744, 0.64], ["O", 0.7295, 0.227, 0.8947], ["O", 0.2245, 0.5073, 0.5341], ["Ta", 0.3979, 0.6126, 0.7898], ["Al", 0.3457, 0.8308, 0.5229], ["Ta", 0.9098, 0.6584, 0.6724], ["O", 0.1156, 0.3727, 0.7874], ["Al", 0.0319, 0.4392, 0.6069], ["Ta", 0.5112, 0.0766, 0.5502], ["O", 0.056, 0.5701, 0.6424], ["Al", 0.2823, 0.1071, 0.7632], ["O", 0.751, 0.949, 0.8647], ["O", 0.4643, 0.6314, 0.7308], ["O", 0.6334, 0.6283, 0.4567], ["Ta", 0.0921, 0.1218, 0.9169], ["O", 0.4128, 0.3939, 0.5863], ["O", 0.9733, 0.5117, 0.5599], ["Al", 0.6678, 0.2707, 0.5278], ["O", 0.8648, 0.9456, 0.5635], ["O", 0.5559, 0.7157, 0.9635], ["O", 0.6561, 0.9557, 0.7879], ["O", 0.2359, 0.5103, 0.9539], ["Al", 0.5975, 0.6184, 0.9222], ["O", 0.2288, 0.1462, 0.6339], ["O", 0.2336, 0.6415, 0.7854], ["O", 0.9472, 0.0369, 0.9035], ["Al", 0.2083, 0.5228, 0.6565], ["O", 0.8494, 0.9793, 0.7197], ["Ta", 0.8273, 0.5887, 0.8497]]}, "definitions": "The barrier for holes is the channel's valence edge less the insulator's, and that for electrons is the insulator's conduction edge less the channel's. By our own rule, the glass's valence edge passes over one filled level for every 20 anions, which in oxides usually puts it 0.2 to 0.7 eV under the highest, and with nitrogen can put it further. Its conduction edge passes over up to as many empty levels that are spread over fewer than ten atoms.", "run_times": ["r²SCAN and HSE06 on the channel's crystal in our DFT code (8 atoms): 26 s on 16 vCPUs (Intel Xeon).", "melt, quench and vibrations of the glass with PET-MAD, 6 runs (110 atoms): 2,132 to 2,252 s each on 4 vCPUs (AMD EPYC).", "r²SCAN relaxation of the glass in our DFT code, 6 runs (110 atoms): 205 to 323 s each on 16 vCPUs (AMD EPYC, Intel Xeon).", "levels of the glass in our DFT code, once with HSE06 and twice with dielectric-dependent PBE0, 6 runs (110 atoms): 183 to 778 s each on 16 vCPUs (AMD EPYC, Intel Xeon).", "melt and quench of the insulator on the channel with PET-MAD, 10 runs (220 atoms): 683 to 1,716 s each on 16 vCPUs (AMD EPYC, Intel Xeon).", "r²SCAN relaxation of the stack in our DFT code, 10 runs (220 atoms): 88 to 521 s each on 16 vCPUs (AMD EPYC, Intel Xeon)."]}